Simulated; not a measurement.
{"step": "MoCl4* → MoCl3* + Cl*", "face": "β-Mo₂N(001)", "about": "Part of a network of reactions for the thermal atomic layer deposition of Mo2N on itself. The slab was cut from the crystal at rev-vdW-DF2's lattice (a = 4.244, c = 7.987 Å), and is 10.3 Å thick, with its lowest 67% of atoms held and Mo and N outermost. In rev-vdW-DF2 it had the lowest surface energy of 12 endings with the film's own formula, of 8 low-index faces that aren't polar, each in its smallest cell. In rev-vdW-DF2's tests of this slab with Cl, CO and an adatom, a finer k-mesh than the energies' moved an energy of adsorption by up to 0.03 eV (1.3%), a wider cell (where the site was the same) by 0.01 eV (0.4%), and more held layers by 0.01 eV (0.6%), where the percentages are of those energies' mean size. In rev-vdW-DF2 3.5% of the bulk crystal's phonon modes are imaginary, down to 125i cm⁻¹, so it may distort, though this slab didn't. By that functional's static energies this ending would take up more N wherever the film is stable, so a lone fragment here binds to a face that would probably be partly covered. Vibrations are taken on a rigid slab, so by the reduced mass the stretch of a bond to one of its N, other than H's, can be a quarter or more too low. The film is taken to be this form of the crystal, though it may grow in another, or be amorphous.", "method": "Plane-wave PAW DFT in our DFT code. rev-vdW-DF2 made the structures and vibrations, from starts that learned potentials proposed, and r²SCAN+rVV10, optB88-vdW and RPBE are single points on those structures. optB88-vdW is close kin to rev-vdW-DF2, so their agreement shows little, and RPBE has no dispersion, so it binds large fragments too weakly. A star marks what is adsorbed. Each fragment is alone in its cell on a clean face, where a film that grows is crowded and rough. Energies are electronic, with no zero-point energy unless they say so. The slab is Mo72N36, with its lowest 72 atoms held, in a cell of 1.08 nm² by 25 Å, with a dipole correction. Its k-mesh is 2×2 shifted for structures and 3×3 shifted for energies, which are extrapolated from a Gaussian smearing of 0.2 eV. Each energy had a search for lower electronic states. rev-vdW-DF2's also tested for a magnet, and the other methods have spin only where it found one. Wavenumbers are with the slab held still, so by the reduced mass the stretch of a bond to one of its atoms is too low, by up to about half where that atom is much the lighter. Reactants and products are each at their lowest found, and apart, from runs that aren't among those timed here. For a metal complex that any cycle doses, a whole silane, H2, O2, O3 and N2O, that is only among the forms in which it lands from the gas. Free molecules and solids were relaxed in rev-vdW-DF2 too, in cells and meshes of their own, and each method has one cutoff for them and the slab. Atoms count as bonded within 1.22 times the sum of their covalent radii plus 0.1 Å, and hollows of different stacking aren't told apart.", "search": "The learned potential PET-MAD began 18 scans and 40 guesses with the bonds half made, and refined the lowest, which it also tried at 24 other places. Another learned potential climbed from 32 copies of the lowest tops. DFT tried 3 of the lowest paths, and a lower one may exist. Moves between sites and conformers are taken to be faster than the step. One calculator jumped between all these structures, which is the likely cause of any warning on its trajectory's energy.", "known_errors": ["Against 15 barriers of small molecules on Ru, Rh, Ir and NiAl, derived from measurements (three are those of functionals that match molecular beams, one of them RPBE), the mean absolute error was 0.41 eV (46% of the mean size) in rev-vdW-DF2, 0.50 (55%) in r²SCAN+rVV10, 0.35 (39%) in optB88-vdW and 0.16 (18%) in RPBE. On average rev-vdW-DF2 put the 7 from the gas 0.56 eV (77%) too low, the 5 splittings on the surface 0.29 eV (31%) too low and the 3 recombinations 0.28 eV (22%) too high. In rev-vdW-DF2, 29 differences between them of over 0.2 eV (0.87 on average) were 58% off, and 86% had the right sign. So rev-vdW-DF2 missed our pass mark (0.2 eV and 25%, with differences under 50% off and 85% right in sign). RPBE met it. Trends between faces are barely tested. No measured case had a halogen, a precursor or a large ligand, or was on Mo or a silicide.", "In all 26 whole reactions that were checked against tabulated enthalpies (of metal halides, carbonyls and RuO₄), all four methods put the way from the gaseous precursor to the film too far uphill, by a mean 1.6 to 1.9 eV a molecule (47% to 57% of the mean size). Their spread doesn't show this error, and how it's shared among the steps is unknown.", "A random 162 steps were searched again on PET-MAD alone, about three times as hard and from another seed. In rev-vdW-DF2 its top was over 0.1 eV lower (about 14% of a typical barrier) in 24, and that much higher in 11. Only 10 of the lower ones were converged saddles that lead to the products, and those were at most 0.5 eV lower.", "As a test of the program alone, VASP made r²SCAN+rVV10 single points on the same structures for 1099 steps of smaller fragments without spin. Its barriers differed from our DFT code's by a mean 0.004 eV (0.6% of their mean size), and by at most 0.03."], "outcome": "The top is a saddle that was converged on DFT's forces, with a negative curvature along its mode. DFT relaxations from its two sides gave the structures before and after it. Those could stop at 0.05 eV/Å, so either may be a shelf and no true minimum.", "top_above_the_reactants_eV": {"rev-vdW-DF2": 0.53, "r²SCAN+rVV10": 0.9, "optB88-vdW": 0.65, "RPBE": 0.64, "range": "0.37 eV, 54% of their mean size (0.37 eV without RPBE)"}, "top_above_the_free_molecule_eV": {"rev-vdW-DF2": -5.34, "r²SCAN+rVV10": -5.56, "optB88-vdW": -5.35, "RPBE": -3.17, "range": "2.39 eV, 49% of their mean size (0.22 eV without RPBE)", "signs": "agree"}, "reaction_energy_eV": {"rev-vdW-DF2": 0.16, "r²SCAN+rVV10": 0.51, "optB88-vdW": 0.29, "RPBE": 0.21, "range": "0.35 eV, 120% of their mean size (0.35 eV without RPBE)", "signs": "agree"}, "rates": {"about": "By transition-state theory, at kT/h over the highest in free energy of the top and the two sides, with no tunnelling, diffusion or count of equivalent paths. Where two fragments meet, a constant is per site, and is to be multiplied by both coverages. The adsorbate's atoms vibrate harmonically on a rigid slab, with imaginary modes and those under 50 cm⁻¹ raised to that, which understates the entropy of what is loosely bound.", "°C": [200, 300, 400], "forward": {"rev-vdW-DF2_zero_point_change_to_the_top_eV": -0.01, "rev-vdW-DF2_prefactor_over_the_top_at_300_°C_per_s": "3.4e+12", "log10_rate_constant_per_s": {"rev-vdW-DF2": [7.0, 8.0, 8.7], "r²SCAN+rVV10": [3.0, 4.7, 5.9], "optB88-vdW": [5.7, 6.9, 7.8], "RPBE": [5.8, 7.0, 7.8], "range": [4.0, 3.3, 2.8], "range_without_RPBE": [4.0, 3.3, 2.8]}}, "backward": {"rev-vdW-DF2_zero_point_change_to_the_top_eV": 0.0, "rev-vdW-DF2_prefactor_over_the_top_at_300_°C_per_s": "1.0e+12", "log10_rate_constant_per_s": {"rev-vdW-DF2": [8.1, 8.8, 9.3], "r²SCAN+rVV10": [7.9, 8.6, 9.1], "optB88-vdW": [8.2, 8.8, 9.3], "RPBE": [7.5, 8.3, 8.8], "range": [0.7, 0.5, 0.5], "range_without_RPBE": [0.3, 0.2, 0.2]}}, "from_the_gas": {"about": "Of an ideal gas that is trapped at every collision, and then either leaves or takes this step, on 15 sites a nm².", "collisions_per_site_and_s_at_10_Pa": [5200.0, 4800.0, 4400.0], "log10_chance_per_collision": {"rev-vdW-DF2": [0.0, 0.0, 0.0], "r²SCAN+rVV10": [0.0, 0.0, 0.0], "optB88-vdW": [0.0, 0.0, 0.0], "RPBE": [0.0, 0.0, 0.0], "range": [0.0, 0.0, 0.0], "range_without_RPBE": [0.0, 0.0, 0.0]}}}, "in_rev-vdW-DF2": {"apart": {"MoCl4*": "Mo to 1 Mo; Cl to 1 Mo (×4)", "MoCl3*": "Mo to 4 Mo; Cl to 1 Mo (×3)", "Cl*": "Cl to 2 Mo"}, "along_the_path": {"before": {"eV_against_the_top_on_the_structures_mesh": -0.43, "parting_Mo1–Cl4_Å": 2.41, "bonded": "Mo to 4 Mo; Cl to 1 Mo (×4)"}, "top": {"eV_against_the_top_on_the_structures_mesh": 0.0, "parting_Mo1–Cl4_Å": 2.94, "bonded": "Mo to 4 Mo; Cl to 1 Mo (×3); Cl to 2 Mo"}, "after": {"eV_against_the_top_on_the_structures_mesh": -0.24, "parting_Mo1–Cl4_Å": 3.75, "bonded": "Mo to 4 Mo; Cl to 1 Mo (×3); Cl to 2 Mo"}}, "at_the_top": {"bonds_to_the_slab_Å": {"Mo1–Mo(s)": [2.38, 2.84, 2.94, 3.21], "Cl2–Mo(s)": [2.47], "Cl3–Mo(s)": [2.46], "Cl4–Mo(s)": [2.56, 2.7], "Cl5–Mo(s)": [2.48]}, "own_bonds_Å": {"Mo1–Cl2": 2.42, "Mo1–Cl3": 2.57, "Mo1–Cl4": 2.94, "Mo1–Cl5": 2.42}, "bader_charge_e": -1.43, "bader_charges_e": {"Mo1": 0.87, "Cl2": -0.56, "Cl3": -0.57, "Cl4": -0.61, "Cl5": -0.56}, "work_function_eV": {"clean": 4.15, "with_it": 4.6}, "d_band_centre_of_the_bonded_atoms_when_clean_eV": -0.31, "largest_move_of_a_slab_atom_Å": 0.3, "wavenumbers_cm-1": "99i 76 83 93 119 145 153 160 184 200 213 218 239 276 312", "structure_Å": "Mo1 0.00 0.00 1.71; Cl2 -1.80 1.54 2.18; Cl3 -1.72 -1.85 2.24; Cl4 1.65 2.42 1.92; Cl5 1.56 -1.78 2.24; Mo(s) 1.13 0.99 -0.14; Mo(s) -1.74 -1.88 -0.21; Mo(s) 1.19 -1.87 -0.21; Mo(s) -1.81 0.99 -0.23; Mo(s) 1.28 4.01 -0.24"}}, "doubts": ["Some of these results are doubtful; see the notes after them."], "notes_on_the_results": {"doubts": ["MoCl4* has a moment in r²SCAN+rVV10 that differs from rev-vdW-DF2's by over 2 μB, so that energy may include the slab's own magnetism.", "On PET-MAD the molecule broke as it landed in 63 of 112 tries, so it probably also has a faster way to split than this one."]}, "run_times": ["a search for a fragment's poses with the learned potential PET-MAD (113 atoms): 1,844 s on 16 vCPUs (Intel Xeon).", "a search for a step's saddles with the learned potential PET-MAD (113 atoms): 771 s on 16 vCPUs (AMD EPYC).", "rev-vdW-DF2 search for a saddle and its ends in our DFT code, with the learned potential PET-MAD choosing the steps, 2 runs (113 atoms): 730 to 2,863 s each on 16 vCPUs (AMD EPYC).", "rev-vdW-DF2 relaxation of a slab in our DFT code (108 atoms): 56 s on 16 vCPUs (AMD EPYC).", "rev-vdW-DF2 single point on a slab in our DFT code, with a search for lower electronic states, 2 runs (108 atoms): 35 to 473 s each on 16 vCPUs (AMD EPYC, Intel Xeon).", "r²SCAN+rVV10 single point on a slab in our DFT code, with a search for lower electronic states, 2 runs (108 to 113 atoms): 332 to 384 s each on 16 vCPUs (Intel Xeon).", "optB88-vdW single point on a slab in our DFT code, with a search for lower electronic states, 2 runs (108 to 113 atoms): 101 to 247 s each on 16 vCPUs (AMD EPYC, Intel Xeon).", "RPBE single point on a slab in our DFT code, with a search for lower electronic states, 2 runs (108 to 113 atoms): 153 to 180 s each on 16 vCPUs (Intel Xeon).", "searches for saddles and their ends with a learned potential, and not DFT (113 atoms): 17 s on one shared H100.", "rev-vdW-DF2 single point on a slab in our DFT code, with a search for lower electronic states (113 atoms): 463 s on 32 vCPUs (Intel Xeon).", "rev-vdW-DF2 force constants of an adsorbate by finite differences in our DFT code (113 atoms): 997 s on 16 vCPUs (AMD EPYC)."]}